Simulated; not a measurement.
{"formula": "Mn(SO4)2", "space_group": "C2/m", "property": "altermagnetism and spin splitting", "method": {"name": "r²SCAN+U+rVV10 (U = 1.7 eV on Mn)", "program": "dft", "known_error": "Its classing of a given order agreed with a second analysis for all 137 antiferromagnets in our tests, so it is as sure as the calculated order and structure."}, "notes": ["In the calculated order, spins are opposed in all of the Mn–Mn pairs at 4.49 Å and in none at 5.68 Å. The real crystal's pattern can be another.", "The remaining notes are on the crystal's structure and ground state.", "In our tests on oxides, the gap in r²SCAN with a U missed measured ones by 0.5 eV on average, and was about as often too wide as too narrow.", "r²SCAN+U+rVV10 can choose the wrong magnetic order, or give one to a crystal that really has none."], "caution": "The crystal's structure or ground state is in some doubt; see the notes after the results.", "values": {"is_altermagnet": false, "largest_spin_moment_within_a_sphere_μB": 2.75}, "structure": {"cell": {"a": 9.196, "b": 6.656, "c": 4.486, "beta": 98.91}, "sites": [["Mn", "2a", 0, 0, 0], ["S", "4i", 0.1954, 0, 0.6547], ["O", "4i", 0.1641, 0, 0.3171], ["O", "4i", 0.3498, 0, 0.7463], ["O", "8j", 0.1126, 0.1724, 0.777]], "relaxed_in": "r²SCAN+U+rVV10 (U = 1.7 eV on Mn)", "starting_structure": "a calculated one from the Alexandria database"}, "ground_state": {"method": "r²SCAN+U+rVV10", "program": "dft", "energy_above_hull_meV_per_atom": 63, "magnetic_order": "antiferromagnetic"}, "notes_on_the_results": {"notes": ["It isn't an altermagnet, since a translation takes one spin's atoms to the other's, which makes the two spins' bands the same at every k-point. None of the orders that were searched is one.", "The remaining notes are on the crystal's structure and ground state.", "The crystal's relaxation moved far from the starting structure."]}}